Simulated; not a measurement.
{"formula": "CuGeO3", "space_group": "Pmma", "property": "relaxed structure and ground state", "method": {"name": "revPBE+D3", "program": "dft", "in_general": "The crystal is relaxed with density functional theory in a plane-wave PAW code, using revPBE+D3, with spin. That is revPBE, a GGA functional, with the D3(BJ) correction for dispersion forces. DFT starts from a learned potential's guess (PET-MAD or PET-OMat) where that lies near the starting structure, and from the starting structure too where the guess goes far. A few collinear magnetic orders are tried wherever a moment survives, and the relaxation keeps the starting symmetry unless such an order lowers it. All this is at 0 K, for perfectly ordered crystals, without zero-point energy, spin–orbit coupling or a Hubbard U."}, "structure": {"cell": {"a": 8.319, "b": 2.985, "c": 4.883}, "sites": [["Cu", "2a", 0, 0, 0], ["Ge", "2f", 0.25, 0.5, 0.4314], ["O", "2e", 0.25, 0, 0.6388], ["O", "4j", 0.0762, 0.5, 0.2214]], "relaxed_in": "revPBE+D3", "starting_structure": "a measured one from the Crystallography Open Database", "before_relaxation": {"space_group": "Pmma", "cell": {"a": 8.47, "b": 2.941, "c": 4.81}, "sites": [["Cu", "2a", 0, 0, 0], ["Ge", "2f", 0.25, 0.5, 0.4257], ["O", "2e", 0.25, 0, 0.63], ["O", "4j", 0.0838, 0.5, 0.2187]]}}, "values": {"volume_Å3_per_atom": 12.13, "density_g_per_cm3": 5.04, "formation_energy_eV_per_atom": -1.046, "band_gap_eV": 0.81, "least_direct_gap_eV": 1.07, "magnetic_order": "antiferromagnetic", "net_spin_moment_μB_per_formula_unit": 0.0, "largest_atomic_spin_moment_μB": 0.58}, "measured": ["Measured at an unlisted temperature: a = 8.470 Å, b = 2.941 Å and c = 4.810 Å (Monatshefte für Chemie 98, 1352, 1967; COD 1539510). The relaxed volume is 1.2% larger. In the measured cell, the relaxed fractional coordinates put every atom within 0.07 Å of its measured place."], "notes_on_the_results": {"notes": ["Relaxed CuGeO₃: space group Pmma, 10 atoms in the primitive cell, 12.13 Å³ per atom, 5.04 g/cm³", "Neighbours: Cu has 6 O (4 at 1.95 and 2 at 2.73 Å) [CuO₄ square, angles 80 to 100°]. Ge has 4 O (2 at 1.77 and 2 at 1.80 Å) [GeO₄ tetrahedron]. O1 has 2 Ge at 1.80 Å (112° apart) and 2 Cu at 2.73 Å. O2 has 1 Ge at 1.77 Å and 2 Cu at 1.95 Å. The shortest Cu–Cu distance is 2.99 Å, Ge–Ge 2.99 Å and Cu–Ge 3.32 Å.", "The strongest bonds, judged by their lengths, form layers, and the shortest contact between those is Cu–O at 2.73 Å. The longer bonds between the layers would make it count as three-dimensional if all were about 0.1 Å shorter, so calling it layered says little about how firmly the layers hold.", "Formation energy: −1.046 eV per atom, from fcc Cu (space group Fm-3m), Ge (space group Fd-3m) and O₂ molecules.", "Magnetism: antiferromagnetic, with no net moment. Spins are opposed in all of the Cu–Cu pairs at 2.99 Å and in all at 4.16 Å. The spins form alternating (210) layers, 2.4 Å apart. The moments within atomic spheres, whose radii are about 0.4 of each atom's shortest bond and so grow with it, are Cu ±0.58 μB.", "This is the lowest state found from 14 collinear starts. On the structure relaxed from parallel spins, rougher runs with fewer k-points give the states these energies in meV per Cu, by the share of Cu–Cu pairs that are opposed: this order (all at 2.97 Å, all at 4.11 Å and none at 4.93 Å), −49; all at 2.97 Å, all at 4.11 Å and all at 4.93 Å, −49; all at 2.97 Å, half at 4.11 Å and all at 4.93 Å, −48; all at 2.97 Å, none at 4.11 Å and all at 4.93 Å, −47; parallel, 0. With each relaxed and with the full k-points, this state lies 54 meV per Cu below parallel spins. The list leaves out further states, from −47 up.", "Band gap (revPBE+D3): 0.81 eV, indirect. The least direct gap is 1.07 eV. That is in the zone of the magnetic cell, which is twice as large as the crystal's primitive cell and folds its bands."]}, "run_times": {"this_calculation": ["revPBE+D3 single point, 18 runs: from 2 s (10 atoms, 135 k-points, light settings) to 51 s (40 atoms, 32 k-points, spin-polarised, light settings) on 4 vCPUs, summing to 4.4 min.", "revPBE+D3 relaxation (10 atoms, 150 k-points, spin-polarised, 12 steps): 2.6 min on 4 vCPUs (Intel Xeon).", "revPBE+D3 relaxation, 3 runs (spin-polarised): from 18 s (10 atoms, 324 k-points, 2 steps) to 63 s (20 atoms, 72 k-points, 10 steps) on 16 vCPUs, summing to 99 s.", "revPBE+D3 single point with band energies, 3 runs (20 atoms, 180 k-points, spin-polarised): from 18 s (bands at 41 k-points) to 50 s (bands at 117 k-points) on 16 vCPUs, summing to 89 s.", "s-dftd3, D3 dispersion energies at several volumes (10 atoms): 1 s on 4 vCPUs (AMD EPYC).", "Together these used 78 vCPU-minutes."]}}